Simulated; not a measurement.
{"formula": "RbBa2P5O15", "space_group": "Pc", "property": "effective masses", "method": {"name": "r²SCAN without spin–orbit coupling or phonons, as the bare bands' conductivity masses, averaged over each edge's carriers at 300 K", "program": "The DFT code and BoltzTraP2 26.3.1", "known_error": "We have no test on bands as narrow as its holes', whose masses depend strongly on the functional, and whose real carriers often hop as small polarons, while in our tests the electrons' masses of 12 semiconductors were 8% off HSE06's."}, "notes": ["A carrier's mass is the harmonic mean over directions.", "The distance to the next band is the least at one k-point, among the states within 0.1 eV of the edge.", "A density-of-states mass gives the effective density of states at 300 K, and can lie under the conductivity mass where a band isn't parabolic.", "Values are capped at 50 mₑ. A heavier mass is only rough, and the interpolation's noise can make it far too light.", "Coordinates of k are in the reciprocal axes of the conventional cell.", "The remaining notes are on the crystal's structure and ground state.", "The gap in r²SCAN is typically 20 to 30% too narrow, by our tests."], "structure": {"cell": {"a": 8.716, "b": 7.334, "c": 13.935, "beta": 128.48}, "sites": [["Rb", "2a", 0, 0.1412, 0.0004], ["Ba", "2a", 0.1829, 0.3402, 0.3788], ["Ba", "2a", 0.5922, 0.3707, 0.2904], ["P", "2a", 0.0921, 0.3933, 0.6082], ["P", "2a", 0.3924, 0.158, 0.985], ["P", "2a", 0.4161, 0.152, 0.7836], ["P", "2a", 0.7601, 0.3456, 0.6195], ["P", "2a", 0.8058, 0.0494, 0.1866], ["O", "2a", 0.1987, 0.455, 0.1986], ["O", "2a", 0.2353, 0.2242, 0.646], ["O", "2a", 0.2953, 0.013, 0.4789], ["O", "2a", 0.3289, 0.2117, 0.8533], ["O", "2a", 0.361, 0.3239, 0.0338], ["O", "2a", 0.4242, 0.049, 0.2773], ["O", "2a", 0.5777, 0.3591, 0.4899], ["O", "2a", 0.5896, 0.2674, 0.8291], ["O", "2a", 0.621, 0.1231, 0.0555], ["O", "2a", 0.7587, 0.1634, 0.6816], ["O", "2a", 0.8112, 0.1244, 0.2882], ["O", "2a", 0.8167, 0.4961, 0.7075], ["O", "2a", 0.9364, 0.2987, 0.616], ["O", "2a", 0.979, 0.0825, 0.1922], ["O", "2a", 0.9947, 0.435, 0.4769]], "relaxed_in": "r²SCAN", "starting_structure": "a measured one from the Crystallography Open Database"}, "values": {"electron_mass_mₑ": 0.54, "electron_masses_by_direction_mₑ": {"at 12° from the normal to the ab plane": 0.5, "along b": 0.55, "at 12° from a": 0.56}, "electron_density_of_states_mass_mₑ": 0.53, "effective_density_of_conduction_states_at_300_K_per_cm3": 9.7e+18, "conduction_bottom_at": "Γ", "distance_to_the_next_conduction_band_eV": 0.88, "hole_mass_mₑ": 46, "hole_masses_by_direction_mₑ": {"at 5° from c": 31, "along b": 43, "at 5° from the normal to the bc plane": "over 50"}, "hole_density_of_states_mass_mₑ": 14, "effective_density_of_valence_states_at_300_K_per_cm3": 1.4e+21, "valence_top_at": "zone-boundary point k = (0.5, 0.5, 0)", "distance_to_the_next_valence_band_eV": 0.0}, "ground_state": {"method": "r²SCAN", "program": "dft", "energy_above_hull_meV_per_atom": 5, "magnetic_order": "none"}, "notes_on_the_results": {"notes": ["Holes, whose edge lies at the zone-boundary point k = (0.5, 0.5, 0): 31.0 mₑ at 5° from c, 42.8 along b and 110 at 5° from the normal to the bc plane, with a harmonic mean of 46.1. Their density-of-states mass, with all bands and valleys, is 14.4 mₑ. At the edge's own wavevector, the next band lies 0.06 eV lower. Among the states within 0.1 eV of the edge, that vertical distance falls to zero.", "The interpolation failed our checks on a uniform k-mesh of 72 points, so these masses are from one of 200, with any finer points near the band edges."]}, "run_times": {"this_property": ["r²SCAN single point with band energies, 11 runs (46 atoms, 18 k-points): from 20 s (bands at 5 k-points) to 6.1 min (bands at 320 k-points) on 16 vCPUs (AMD EPYC), summing to 35 min.", "BoltzTraP2, band interpolation and Boltzmann transport, 2 runs (46 atoms, 13 bands): 5 s (276 irreducible k-points) and 50 s (739 irreducible k-points) on 4 vCPUs (AMD EPYC).", "Together these used 9.4 vCPU-hours."]}}